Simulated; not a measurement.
{"formula": "Mg3HfTi2N6", "space_group": "C2/m", "property": "Seebeck coefficient against doping and temperature", "of": {"carriers": "electrons"}, "method": {"name": "Boltzmann equation at a constant relaxation time, on HSE06's bands with spin–orbit coupling, as our own script fitted them to its levels and r²SCAN's", "program": "The DFT code and BoltzTraP2 26.3.1", "known_error": "In our tests on 16 doped crystals with gaps under 1 eV in r²SCAN, it missed 66 measured coefficients by 20 μV/K in the median, and nine in ten by under 70."}, "notes": ["BoltzTraP2 interpolated the bands from 596 k-points that symmetry leaves distinct, and misses further points near the edges by about 3 meV.", "Each mass is that of one parabolic band with as many electrons and the same conductivity or Seebeck coefficient.", "The values without an axis are for grains of all orientations side by side. In so low a symmetry the axes are the conductivity's principal ones, which are found anew at each doping and temperature.", "While one sign of carrier conducts, the coefficient depends on how the relaxation time changes with energy, and not on its length. The second set of values has scattering in proportion to the density of states, which in doped crystals missed measurements by more, nearly always falling short, and sometimes had the wrong sign.", "The highest power factor is sought among the dopings of 10¹⁷ to 10²¹ per cm³ that give the coefficient the carriers' own sign, and leave the Fermi level within 0.5 eV of the gap.", "Doping only moves the Fermi level in the static crystal's bands, which is crude at 10²¹ per cm³. Phonon drag and polarons are left out, and whether the crystal can be so doped or so heated isn't calculated."], "values": {"net_doping_per_cm3": [1e+18, 1e+19, 1e+20, 1e+21], "seebeck_coefficient_microvolt_per_K": {"300 K": [-504, -310, -137, -37], "600 K": [-602, -404, -215, -71], "900 K": [-656, -459, -265, -100]}, "seebeck_coefficient_with_scattering_by_density_of_states_microvolt_per_K": {"300 K": [-419, -233, -93, -18], "600 K": [-536, -340, -161, -38], "900 K": [-595, -398, -208, -58]}, "seebeck_coefficient_by_axis_microvolt_per_K": {"best conducting": {"300 K": [-494, -301, -133, -39], "600 K": [-596, -398, -210, -74], "900 K": [-651, -453, -260, -105]}, "second": {"300 K": [-498, -305, -137, -34], "600 K": [-603, -406, -217, -66], "900 K": [-661, -463, -269, -96]}, "third": {"300 K": [-527, -328, -141, -38], "600 K": [-608, -410, -217, -72], "900 K": [-659, -461, -266, -100]}}, "conductivity_over_relaxation_time_1e18_per_ohm_m_s": {"300 K": [0.064, 0.64, 6.2, 53], "600 K": [0.061, 0.61, 6.0, 52], "900 K": [0.057, 0.57, 5.7, 50]}, "conductivity_over_relaxation_time_by_axis_1e18_per_ohm_m_s": {"best conducting": {"300 K": [0.076, 0.75, 6.9, 58], "600 K": [0.067, 0.67, 6.5, 57], "900 K": [0.062, 0.62, 6.0, 55]}, "second": {"300 K": [0.068, 0.67, 6.5, 55], "600 K": [0.063, 0.63, 6.2, 53], "900 K": [0.061, 0.6, 6.0, 51]}, "third": {"300 K": [0.049, 0.5, 5.3, 46], "600 K": [0.052, 0.52, 5.2, 45], "900 K": [0.05, 0.5, 4.9, 44]}}, "undoped_seebeck_coefficient_microvolt_per_K": {"900 K": -204}, "undoped_seebeck_coefficient_with_scattering_by_density_of_states_microvolt_per_K": {"900 K": -236}, "undoped_seebeck_coefficient_by_axis_microvolt_per_K": {"best conducting": {"900 K": -127}, "second": {"900 K": -122}, "third": {"900 K": -453}}, "undoped_conductivity_over_relaxation_time_1e18_per_ohm_m_s": {"900 K": 0.00099}, "undoped_conductivity_over_relaxation_time_by_axis_1e18_per_ohm_m_s": {"best conducting": {"900 K": 0.0011}, "second": {"900 K": 0.0011}, "third": {"900 K": 0.00072}}, "undoped_carriers_of_each_sign_per_cm3": {"900 K": 1e+16}, "fermi_level_above_the_conduction_band_bottom_eV": {"300 K": [-0.08, -0.01, 0.07, 0.3], "600 K": [-0.22, -0.1, 0.04, 0.29], "900 K": [-0.39, -0.21, -0.02, 0.27]}, "conductivity_mass_in_electron_masses": {"300 K": [0.44, 0.44, 0.45, 0.53], "600 K": [0.46, 0.46, 0.47, 0.55], "900 K": [0.49, 0.49, 0.5, 0.57]}, "seebeck_mass_in_electron_masses": {"300 K": [1.1, 1.1, 1.2, 1.2], "600 K": [1.2, 1.2, 1.2, 1.2], "900 K": [1.2, 1.2, 1.2, 1.2]}, "highest_power_factor_over_relaxation_time_1e10_W_per_m_K2_s": {"300 K": 12, "600 K": 32, "900 K": 55}, "doping_at_that_power_factor_per_cm3": {"300 K": 1e+20, "600 K": 3e+20, "900 K": 5e+20}, "seebeck_coefficient_at_that_power_factor_microvolt_per_K": {"300 K": -129, "600 K": -135, "900 K": -146}, "gap_of_these_bands_eV": 1.49}, "structure": {"cell": {"a": 5.317, "b": 9.214, "c": 5.332, "beta": 109.37}, "sites": [["Mg", "2a", 0, 0, 0], ["Mg", "4g", 0, 0.3308, 0], ["Hf", "2d", 0, 0.5, 0.5], ["Ti", "4h", 0, 0.1667, 0.5], ["N", "4i", 0.2351, 0, 0.7334], ["N", "8j", 0.2484, 0.3287, 0.7314]], "relaxed_in": "r²SCAN", "starting_structure": "a calculated one from the Alexandria database"}, "ground_state": {"method": "r²SCAN", "program": "dft", "energy_above_hull_meV_per_atom": 21, "magnetic_order": "none"}, "notes_on_the_results": {"notes": ["The bands are r²SCAN's, corrected by a fit to HSE06's own levels at 45 k-points. Near the edges the fit misses a point that is left out of it by about 3 meV, on average.", "The bands have a gap of 1.49 eV, against a gap of 0.84 eV in r²SCAN with spin–orbit coupling.", "Within 0.3 eV of their bottom, the conduction bands have minima at the zone-boundary point k = (0, 1, 0) (one valley) and at the zone-boundary point k = (0.5, 0.5, −0.5) (2 valleys, 0.02 eV higher). Here k is in the reciprocal axes of the conventional cell. Valleys with a barrier of under 15 meV between them count as one.", "The undoped values hang on the gap, and the coefficient above all on the assumption that electrons and holes have the same relaxation time. At 900 K they hold only for a perfect crystal, since a real one's defects can outnumber so few carriers. At 300 and 600 K the gap is too wide for the sums to give them.", "The remaining notes are on the crystal's structure and ground state.", "At its size, the gap in r²SCAN is typically 20 to 40% too narrow, by our tests, and can be under half the real one."]}, "run_times": {"this_property": ["r²SCAN+SOC single point with band energies, 9 runs (12 atoms, 160 k-points): from 16 s (bands at 4 k-points) to 36 s (bands at 94 k-points) on 16 vCPUs, summing to 3.8 min.", "Gaussian-process model of a hybrid's correction to the bands, 3 runs: 1 s each on 4 vCPUs (Intel Xeon), summing to 3 s.", "HSE06+SOC single point with band energies, 2 runs (12 atoms, 36 k-points, light settings): 75 s (bands at 18 k-points) and 83 s (bands at 12 k-points) on 16 vCPUs (Intel Xeon).", "BoltzTraP2, band interpolation and Boltzmann transport (12 atoms, 6 bands, 596 irreducible k-points): 6 s on 4 vCPUs (Intel Xeon).", "BoltzTraP2, band interpolation and search for valleys (12 atoms, 6 bands, 596 irreducible k-points): 5 s on 4 vCPUs (Intel Xeon).", "Together these used 1.7 vCPU-hours."]}}